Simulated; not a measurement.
{"formula": "Mg3FeO4", "space_group": "Fmmm", "property": "electric field gradients and quadrupole couplings", "method": {"name": "r²SCAN+U (U = 2.5 eV on Fe)", "program": "dft", "known_error": "In our tests on 74 crystals, none a known magnet or with a U, 83 quadrupole couplings lay typically 10% from the measured ones, but small ones can be far off, and in four salts with nearly degenerate d orbitals Fe's Mössbauer splittings were mostly 1.6 to 3 times too large."}, "notes": ["The gradients are for atoms at rest. Vzz is the tensor's principal value of largest size. A coupling is the size of eQVzz/h, for the isotope's tabulated quadrupole moment Q (Stone, IAEA, INDC(NDS)-0833, 2021). A site's number counts its element's sites in the structure's order.", "The gradients are those of the magnetic state, whose order, uneven filling of the orbitals or slight distortion can give a site a gradient or an asymmetry that the structure's symmetry forbids. Where it makes a site's atoms differ, the largest is given. An NQR line leaves out the hyperfine field of that order, which would split it.", "The remaining notes are on the crystal's structure and ground state.", "In our tests on oxides, the gap in r²SCAN with a U missed measured ones by 0.5 eV on average, and was about as often too wide as too narrow.", "r²SCAN+U can choose the wrong magnetic order, or give one to a crystal that really has none.", "With a U, an order of the d orbitals can distort a crystal far more than it really does."], "caution": "The crystal's structure or ground state is in some doubt; see the notes after the results.", "values": {"sites": {"Mg1": {"Vzz_1e21_V_per_m2": -0.69, "asymmetry": 0.0, "Vzz_axis": "along c (towards a neighbouring O)", "isotope": "25Mg", "quadrupole_coupling_size_MHz": 3.32, "highest_NQR_line_MHz": 0.995}, "Mg2": {"Vzz_1e21_V_per_m2": 0.36, "asymmetry": 0.36, "Vzz_axis": "along c (towards a neighbouring O)", "isotope": "25Mg", "quadrupole_coupling_size_MHz": 1.75, "highest_NQR_line_MHz": 0.512}, "Fe": {"Vzz_1e21_V_per_m2": 19.1, "asymmetry": 0.21}, "O1": {"Vzz_1e21_V_per_m2": 2.83, "asymmetry": 0.14, "isotope": "17O", "quadrupole_coupling_size_MHz": 1.75, "highest_NQR_line_MHz": 0.523}, "O2": {"Vzz_1e21_V_per_m2": -1.08, "asymmetry": 0.77, "isotope": "17O", "quadrupole_coupling_size_MHz": 0.669, "highest_NQR_line_MHz": 0.184}}}, "structure": {"cell": {"a": 5.96, "b": 6.007, "c": 8.554}, "sites": [["Mg", "4a", 0, 0, 0], ["Mg", "8f", 0.25, 0.25, 0.25], ["Fe", "4b", 0, 0, 0.5], ["O", "8e", 0.25, 0.25, 0], ["O", "8i", 0, 0, 0.2418]], "relaxed_in": "r²SCAN+U (U = 2.5 eV on Fe)", "starting_structure": "a calculated one from the Alexandria database"}, "ground_state": {"method": "r²SCAN+U", "program": "dft", "energy_above_hull_meV_per_atom": 14, "magnetic_order": "antiferromagnetic"}, "notes_on_the_results": {"notes": ["The remaining notes are on the crystal's structure and ground state.", "The crystal's structure is within 0.1 Å of space group I4/mmm.", "The crystal's relaxation began in space group I4/mmm with 8 atoms in the primitive cell, and didn't keep that symmetry.", "The lowest calculated mixture of competing phases rests on the fitted energy of Fe, with which that metal's compounds are usually off by 0.1 eV for each of its atoms, and seldom by over 0.3. Alloys and other metal-rich compounds of Fe are left out in r²SCAN+U, and one of them might lower the mixture.", "The electrons with a U may settle in several states, and this is the lowest that a search found in this cell."]}, "run_times": {"this_property": ["r²SCAN+U single point with electric field gradients (16 atoms, 288 k-points, spin-polarised): 17 s on 16 vCPUs (Intel Xeon)."]}}